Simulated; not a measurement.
{"formula": "C15H14N2O2S", "space_group": "P-1", "property": "refractive index and optical absorption", "method": {"name": "r²SCAN+rVV10 by independent particles, moved to HSE06's gap, without excitons, local fields, phonons or spin–orbit coupling", "program": "dft", "known_error": "In our tests on three crystals of molecules or rare-gas atoms the refractive index was 6 to 9% too high, partly because their relaxed cells are denser than the measured ones."}, "notes": ["Local fields, which are strong in a molecule or a molecular ion, would lower the index most along its bonds, and can halve the birefringence, though they hardly changed a carbonate's.", "The onsets rest on HSE06's gap, which is too narrow in such crystals, and leave out excitons, which lower a real edge and so take back much of that error, or reverse it. In our two tests, that gap lay 0.3 and 0.4 eV above the measured edge of absorption.", "Coordinates of k are in the reciprocal axes of the conventional cell.", "The remaining notes are on the crystal's structure and ground state.", "In a crystal of molecules, the gap in r²SCAN+rVV10 was typically 35 to 45% narrower than by G₀W₀ in our tests."], "caution": "The crystal's structure or ground state is in some doubt; see the notes after the results.", "structure": {"cell": {"a": 5.325, "b": 9.707, "c": 12.906, "alpha": 88.35, "beta": 90.95, "gamma": 90.16}, "sites": [["C", "2i", 0.0183, 0.243, 0.0979], ["C", "2i", 0.0757, 0.151, 0.7123], ["C", "2i", 0.0494, 0.7759, 0.4929], ["C", "2i", 0.0362, 0.5128, 0.1665], ["C", "2i", 0.146, 0.5772, 0.7965], ["C", "2i", 0.1561, 0.7128, 0.8306], ["C", "2i", 0.1627, 0.2808, 0.5546], ["C", "2i", 0.1413, 0.9023, 0.3338], ["C", "2i", 0.2271, 0.2413, 0.6567], ["C", "2i", 0.2015, 0.3336, 0.0615], ["C", "2i", 0.2333, 0.4281, 0.4087], ["C", "2i", 0.1991, 0.8673, 0.4367], ["C", "2i", 0.2111, 0.4678, 0.096], ["C", "2i", 0.3444, 0.8061, 0.7829], ["C", "2i", 0.3958, 0.9861, 0.1865], ["H", "2i", 0.0166, 0.1376, 0.0722], ["H", "2i", 0.0427, 0.469, 0.4114], ["H", "2i", 0.1238, 0.1237, 0.792], ["H", "2i", 0.0437, 0.618, 0.1922], ["H", "2i", 0.1056, 0.7478, 0.5715], ["H", "2i", 0.2817, 0.5447, 0.7406], ["H", "2i", 0.2412, 0.3476, 0.3516], ["H", "2i", 0.3355, 0.2979, 0.0059], ["H", "2i", 0.364, 0.5105, 0.3891], ["H", "2i", 0.3955, 0.2833, 0.6923], ["H", "2i", 0.385, 0.9138, 0.9187], ["H", "2i", 0.3533, 0.5388, 0.0675], ["H", "2i", 0.3813, 0.0743, 0.3226], ["H", "2i", 0.3674, 0.9085, 0.4729], ["O", "2i", 0.3123, 0.3764, 0.5085], ["O", "2i", 0.4154, 0.7889, 0.6938], ["N", "2i", 0.3033, -0.0046, 0.2814], ["N", "2i", 0.4336, 0.9117, 0.8424], ["S", "2i", 0.3261, 0.8626, 0.1022]], "relaxed_in": "r²SCAN+rVV10", "starting_structure": "a measured one from the Crystallography Open Database"}, "values": {"refractive_index_at_long_wavelengths": 1.84, "electronic_permittivity": 3.39, "refractive_index_at_589_nm": 1.92, "refractive_index_at_589_nm_by_polarisation": {"at 42° from a": 1.64, "at 36° from c": 1.95, "at 49° from a": 2.14}, "birefringence_at_long_wavelengths": 0.41, "birefringence_at_589_nm": 0.507, "abbe_number": 12, "onset_of_direct_absorption_at_1_per_μm_eV": 3.12, "onset_above_band_gap_eV": 0.02, "onset_of_direct_absorption_at_10_per_μm_eV": 3.16, "direct_absorption_at_589_nm_per_μm": 0, "efficiency_of_an_ideal_solar_cell_0.5_μm_thick_by_direct_absorption_percent": 2.9}, "ground_state": {"method": "r²SCAN+rVV10", "program": "dft", "energy_above_hull_meV_per_atom": 201, "magnetic_order": "none"}, "notes_on_the_results": {"notes": ["Every transition is moved up by 0.73 eV, which makes the least direct gap 3.12 eV, as in HSE06. The band gap in HSE06 is 3.10 eV, and without phonons nothing is absorbed between the two.", "The transition across r²SCAN+rVV10's least direct gap, at the zone-boundary point k = (−0.5, 0.5, 0.5), is weak: its Kane energy 2|p|²/m is 0.42 eV, as a mean over polarisations. The first transition at that point whose mean Kane energy is 1 eV or more lies 1.43 eV higher. But absorption is strong just above that gap, so the transition across the least direct gap doesn't describe the edge.", "Some polarisation reaches 1 per μm at 3.12 eV, and at 4.32 eV all of them do, a spread of 1.20 eV. The first polarisation lies at 36° from c and the last at 43° from a, 84° apart. In between, the strongest absorption falls back to 0.48 per μm, at 3.59 eV.", "Up to 10 eV, the mean ε₂, smoothed by 0.1 eV, has 6 peaks, of which the lowest in energy and the most prominent are 1.5 at 3.3 eV, 3.2 at 4.4 eV, 3.3 at 5.6 eV and 3.1 at 6.0 eV.", "Sunlight (AM1.5G) offers 1.4 mA/cm² above the band gap of 3.10 eV, of which a film 500 nm thick on a mirror, with no reflection at its front, absorbs 1.1. With only the radiative loss of a perfect absorber with that gap, a film's efficiency would be 2.9%.", "The remaining notes are on the crystal's structure and ground state.", "The crystal's relaxation moved far from the starting structure.", "Its volume ends 7% smaller than in the measured structure from which it began. The calculation leaves out thermal and zero-point expansion."]}, "run_times": {"this_property": ["HSE06 single point with band energies (68 atoms, 18 k-points, bands at 6 k-points): 38 s on 32 vCPUs (Intel Xeon).", "r²SCAN+rVV10 single point with independent-particle optics (68 atoms, 30 k-points, 265 bands, k·p interpolation between the k-points): 96 s on 16 vCPUs (Intel Xeon).", "r²SCAN+rVV10 single point with independent-particle optics (68 atoms, 30 k-points, 1 k-point for the optics, 88 empty bands): 53 s on 16 vCPUs (Intel Xeon).", "Together these used 60 vCPU-minutes."]}}